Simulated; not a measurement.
{"formula": "MnAu4Sn", "space_group": "P4/mmm", "property": "magnetocrystalline anisotropy and orbital moments", "method": {"name": "r²SCAN with spin–orbit coupling, in the projected form, by second variation, summed by tetrahedra", "program": "dft", "known_error": "On 20 ferromagnetic metals in our tests, given their measured structures and orders, it had the measured easy direction for 16 and the anisotropy constant within a factor of two for 10, but another order can reverse its sign. r²SCAN has no unique form for spins that can tilt. On 60 random magnets with small cells, in the DFT code but with smearing, older PAW data and coarser k-meshes, the spin–orbit part in its multicollinear form, which we trust less, differed from the projected form's by a median of 21%, and had the other sign for 6. In the projected form, second variation came within 10% of self-consistent runs for 56 of the 58 of those that had both."}, "notes": ["The anisotropy is for 0 K, and includes the dipolar energy. We haven't tested the orbital moments against measurements.", "An element's sites are numbered as they come in the structure.", "The remaining notes are on the crystal's structure and ground state.", "r²SCAN can give a metal moments that are too large, or that the real one lacks, and can choose the wrong order."], "caution": "Some of these results are doubtful; see the notes after them.", "structure": {"cell": {"a": 3.591, "c": 8.58}, "sites": [["Mn", "1a", 0, 0, 0], ["Au", "2g", 0, 0, 0.3228], ["Au", "2h", 0.5, 0.5, 0.1583], ["Sn", "1d", 0.5, 0.5, 0.5]], "relaxed_in": "r²SCAN", "starting_structure": "a calculated one from the Alexandria database"}, "values": {"anisotropy_constant_MJ_per_m3": -0.2, "anisotropy_energy_meV_per_magnetic_atom": -0.14, "easy_plane_at_right_angles_to": "c", "direction_is_clear_of_the_k_point_error": true, "orbital_moments_μB": {"spins along c": {"Mn": 0.015, "Au1": 0.007, "Au2": 0.014}, "spins along [110]": {"Mn": 0.004, "Au1": 0.006, "Au2": 0.019}}}, "ground_state": {"method": "r²SCAN", "program": "dft", "energy_above_hull_meV_per_atom": 59, "magnetic_order": "antiferromagnetic"}, "notes_on_the_results": {"notes": ["In the calculated order, spins are parallel out to 8.03 Å, and opposed in all of the Mn–Mn pairs at 8.58 Å and in all at 9.30 Å. The real crystal's pattern can be another.", "Spin–orbit coupling is added to the collinear state by second variation. In r²SCAN the spin moments within atomic spheres are Mn ±4.27, Au2 ±0.05 μB.", "The spins lie in the plane at right angles to c. Along c they cost 0.137 meV per magnetic atom more, so K = −0.198 MJ/m³, to within about 0.053 from the k-points and how they are summed.", "In meV per magnetic atom, the energy along [110] less that along c is made of +0.009 from spin–orbit coupling in second variation with smearing, +0.004 from removing the smearing and −0.150 from the dipolar fields between the atoms (without a sample's shape). Half the change in each element's spin–orbit energy is Mn −0.144, Au +0.317, Sn −0.139. That splits what two elements cause together equally between them, and would add up to the first part if second order were exact.", "Orbital moments are means over a site's atoms, projected on orthogonalised (Löwdin) atomic orbitals, in second variation, and positive where parallel to the atom's spin.", "The elements' parts nearly cancel, so second variation may be far off a self-consistent result.", "The dipolar part is summed over the spin density of the run without spin–orbit coupling. It leaves out each atom's field on itself, taking an atom to be all the points that lie nearest to it. With touching spheres as the atoms, it would be −0.151 meV per magnetic atom, in place of −0.150.", "In its projected form, r²SCAN sees the spin density only along the direction that is being tested, so a tilt of the spins away from that direction has no exchange field.", "By the DFT code's own check, second variation's spin–orbit part may be off even in sign, through terms of higher order in the coupling or too coarse a k-mesh.", "The finest k-mesh has 2,904 points. The directions' energies are summed on it by tetrahedra, which have no smearing but converge more slowly with the k-mesh. The density, the spin and orbital moments and the elements' shares have a Gaussian smearing of 0.1 eV. The PAW data and the cutoff, of 528 eV, are the defaults of the DFT code."]}, "run_times": {"this_property": ["r²SCAN single point (12 atoms, 363 k-points, spin-polarised): 14 s on 8 vCPUs (Intel Xeon).", "NumPy and SciPy, dipolar sum over the spin density: 3 s on 8 vCPUs (Intel Xeon).", "r²SCAN single point with force-theorem magnetic anisotropy, continued from the converged state (12 atoms, 363 k-points, 2,904-point k-mesh for the non-self-consistent bands, spin-polarised): 3.4 min on 8 vCPUs (Intel Xeon).", "Together these used 29 vCPU-minutes."]}}